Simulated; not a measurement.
{"formula": "PrRh6Ge4", "space_group": "P-6m2", "property": "plasma frequency and Fermi velocity", "method": {"name": "r²SCAN", "program": "Our DFT code and BoltzTraP2 26.3.1", "known_error": "In our tests on 28 metals, its plasma frequencies missed the measured ones by 13% in the median and were mostly too high, most of all in the magnets Fe and FeSn, at 1.7 and 2.6 times the measured."}, "notes": ["BoltzTraP2 interpolated the bands from 273 irreducible k-points. The sums over the Fermi surface are at 300 K, without spin–orbit coupling. The plasma frequency is Drude's, unscreened. All electrons are taken to have one mean free path λ, which isn't calculated. Correlations that make electrons heavier are left out.", "The remaining notes are on the crystal's structure and ground state.", "Pr is calculated as trivalent, with its 4f electrons held in the core, so their moment and levels are left out. Its PAW file is pslibrary's, regenerated with an added f projector that was set by agreement with VASP."], "structure": {"cell": {"a": 7.165, "c": 3.871}, "sites": [["Pr", "1a", 0, 0, 0], ["Rh", "3j", 0.5331, 0.4669, 0], ["Rh", "3k", 0.2012, 0.7988, 0.5], ["Ge", "1c", "1/3", "2/3", 0], ["Ge", "3k", 0.8009, 0.1991, 0.5]], "relaxed_in": "r²SCAN", "starting_structure": "a calculated one from the Materials Project"}, "values": {"plasma_frequency_eV": 3.14, "rms_fermi_velocity_1e5_m_per_s": 4.11, "resistivity_times_mean_free_path_1e-16_ohm_m2": 22.6, "lowest_plasma_frequency_eV": 2.89, "highest_plasma_frequency_eV": 3.59, "resistivity_times_mean_free_path_along_best_axis_1e-16_ohm_m2": 18.2, "resistivity_times_mean_free_path_along_worst_axis_1e-16_ohm_m2": 25.7}, "ground_state": {"method": "r²SCAN", "program": "our DFT code", "energy_above_hull_meV_per_atom": 0, "magnetic_order_without_4f_moments": "none"}, "notes_on_the_results": {"notes": ["The plasma frequency is 2.89 eV in the ab plane and 3.59 along c, with a root mean square of 3.14. On their own k-mesh, these sums have 0.35 states per eV and atom at the Fermi level.", "The resistivity times λ is 25.7 × 10⁻¹⁶ Ω m² in the ab plane and 18.2 along c, with a harmonic mean of 22.6."]}, "run_times": {"this_property": ["Our DFT code, r²SCAN single point with band energies (11 atoms, 360 k-points, bands at 56 k-points): 32 s on 4 vCPUs (AMD EPYC).", "Our DFT code, r²SCAN single point with band energies, 4 runs (11 atoms, 360 k-points): from 15 s (bands at 108 k-points) to 24 s (bands at 320 k-points) on 16 vCPUs (AMD EPYC), summing to 83 s.", "BoltzTraP2, band interpolation and Boltzmann transport, 3 runs (11 atoms, 6 bands): from 3 s (56 irreducible k-points) to 5 s (273 irreducible k-points) on 4 vCPUs, summing to 11 s.", "Together these used 25 vCPU-minutes."]}}